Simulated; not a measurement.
{"formula": "Zn2P2S6", "space_group": "C2/m", "property": "relaxed structure and ground state", "method": {"name": "vdW-DF2", "program": "VASP 6.6.1", "in_general": "The crystal is relaxed with density functional theory in VASP, a plane-wave PAW code, using vdW-DF2, a nonlocal van der Waals functional, with spin. DFT starts from a learned potential's guess (PET-MAD or PET-OMat) where that lies near the starting structure, and from the starting structure too where the guess goes far. A few collinear magnetic orders are tried wherever a moment survives, and the relaxation keeps the starting symmetry unless such an order lowers it. All this is at 0 K, for perfectly ordered crystals, without zero-point energy, spin–orbit coupling or a Hubbard U. VASP gives the energies, forces and stresses, and our own optimiser moves the atoms and the cell, with the stress corrected for the finite cutoff."}, "notes": ["Its formula, as written here, counts as 2 formula units."], "values": {"volume_Å3_per_atom": 22.26, "density_g_per_cm3": 2.87, "formation_energy_eV_per_atom": -0.416, "band_gap_eV": 1.44, "least_direct_gap_eV": 1.87, "magnetic_order": "none"}, "structure": {"cell": {"a": 6.199, "b": 10.691, "c": 7.04, "beta": 107.39}, "sites": [["Zn", "4g", 0, 0.1683, 0], ["P", "4i", 0.4444, 0, 0.831], ["S", "4i", 0.2544, 0, 0.243], ["S", "8j", 0.2433, 0.3372, 0.249]], "relaxed_in": "vdW-DF2", "starting_structure": "a calculated one from the Materials Project", "before_relaxation": {"space_group": "C2/m", "cell": {"a": 6.011, "b": 10.41, "c": 7.493, "beta": 105.37}, "sites": [["Zn", "4g", 0, 0.167, 0], ["P", "4i", 0.4493, 0, 0.847], ["S", "4i", 0.245, 0, 0.2236], ["S", "8j", 0.2384, 0.3355, 0.2238]]}}, "notes_on_the_results": {"notes": ["Relaxed Zn₂P₂S₆ (its formula unit is taken as ZnPS₃): space group C2/m, 10 atoms in the primitive cell, 22.26 Å³ per atom, 2.87 g/cm³", "Neighbours: Zn has 6 S (4 at 2.65 and 2 at 2.70 Å) [ZnS₆ octahedron, angles 85 to 97°]. P has 3 S at 2.08 Å and 1 P at 2.27 Å. S1 has 1 P at 2.08 Å and 2 Zn at 2.65 Å. S2 has 1 P at 2.08 Å and 2 Zn at 2.65 and 2.70 Å. The shortest Zn–Zn distance is 3.56 Å.", "The strongest bonds, judged by their lengths, form layers, and the shortest contact between those is P–S at 3.95 Å.", "Formation energy: −0.416 eV per atom, from hcp Zn (space group P6_3/mmc), black P (space group Cmce; measured enthalpies usually start from red P or else from white P, which lies higher) and orthorhombic S₈ (space group Fddd).", "Magnetism: no moments survive from a start with parallel spins.", "Band gap (vdW-DF2): 1.44 eV, indirect, from a point near k = (0.33, 1, −0.4) to Γ. The least direct gap is 1.87 eV, at Γ. Here k is in the reciprocal axes of the conventional cell."]}, "run_times": {"this_calculation": ["VASP, vdW-DF2 single point (10 atoms, 3×3×3 k-mesh, spin-polarised, light settings): 49 s on 16 vCPUs (Intel Xeon).", "The learned potential PET-OMat, finite-difference Hessian to precondition DFT's relaxation, 2 runs (10 atoms): 7 to 8 s each on 4 vCPUs (AMD EPYC).", "VASP, vdW-DF2 relaxation, 2 runs (10 atoms): 2.8 min (100 k-points, 3 steps) and 2.8 min (3×3×3 k-mesh, 6 steps) on 16 vCPUs (AMD EPYC).", "VASP, vdW-DF2 single point with band energies (10 atoms, 45 k-points, bands at 114 k-points): 67 s on 16 vCPUs (AMD EPYC).", "Together these used 2.0 vCPU-hours."]}}